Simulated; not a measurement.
{"formula": "Cu2HfTeSe2", "space_group": "C2/m", "property": "spin–orbit splittings at the band edges", "method": {"name": "r²SCAN with spin–orbit coupling", "program": "dft", "known_error": "In our tests on 11 semiconductors with no atom heavier than tellurium, r²SCAN's split-off energies were typically 5% under the measured ones (in Carrier and Wei, arXiv:cond-mat/0403409), while its gaps are usually too narrow, and its spin splittings have had only one test against measurement (Sakano et al., arXiv:1205.3005)."}, "notes": ["The bands, and so the gap, were made self-consistent with spin–orbit coupling, with no atom moved.", "The crystal has an inversion, which with time reversal keeps every level twofold, so no band's spins are split.", "Coordinates of k are in the reciprocal axes of the conventional cell.", "The remaining notes are on the crystal's structure and ground state.", "r²SCAN puts Cu's and Ag's filled d levels too high, so such a compound's gap is typically 0.6 to 1.1 eV too narrow, and can close."], "values": {"r²SCAN_gap_without_the_coupling_eV": 0.42, "r²SCAN_gap_with_the_coupling_eV": 0.37, "valence_top_at": "Γ", "conduction_bottom_at": "zone-boundary point k = (0, 0, 0.5)", "valence_spin_splitting_meV": 0, "valence_spin_splitting_coefficient_α_eV_Å": 0, "conduction_spin_splitting_meV": 0, "conduction_spin_splitting_coefficient_α_eV_Å": 0}, "structure": {"cell": {"a": 19.771, "b": 3.958, "c": 7.204, "beta": 100.06}, "sites": [["Cu", "4i", 0.0467, 0, 0.1555], ["Cu", "4i", 0.2882, 0, 0.5765], ["Hf", "4i", 0.3593, 0, 0.9551], ["Te", "4i", 0.2505, 0, 0.2166], ["Se", "4i", 0.0793, 0, 0.8407], ["Se", "4i", 0.4135, 0, 0.6605]], "relaxed_in": "r²SCAN", "starting_structure": "a calculated one from the Open Quantum Materials Database"}, "ground_state": {"method": "r²SCAN", "program": "dft", "energy_above_hull_meV_per_atom": 49, "magnetic_order": "none"}, "notes_on_the_results": {"notes": ["Without the coupling, neither edge is a threefold level that lies clear of the other bands, so no split-off energy is given."]}, "run_times": {"this_property": ["r²SCAN+SOC single point with band energies (12 atoms, 60 k-points, with a search for the band edges over many further k-points): 26 s on 16 vCPUs (AMD EPYC)."]}}